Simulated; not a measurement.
{"formula": "Rb2MgGeCl6", "space_group": "Fm-3m", "property": "refractive index and optical absorption", "method": {"name": "r²SCAN+rVV10 by independent particles, moved to HSE06's gap, without excitons, local fields, phonons or spin–orbit coupling", "program": "dft", "known_error": "In our tests on 54 crystals with direct gaps over 1.2 eV, it missed the refractive index measured below the gap by 3% on average, while Abbe numbers were about a quarter too high, and absorption near the edge was often only half the measured."}, "notes": ["The onsets share the error of HSE06's gap. In our tests on 31 oxides and halides of Zn, Cd, Ga, In, Ge, Sn or Sb, HSE06's gap was nearly always narrower than the measured one, by 0.55 eV on average.", "The remaining notes are on the crystal's structure and ground state.", "The gap of a halide in r²SCAN+rVV10 is typically 25 to 35% too narrow, by our tests."], "values": {"refractive_index_at_long_wavelengths": 1.84, "electronic_permittivity": 3.39, "refractive_index_at_589_nm": 1.89, "abbe_number": 23, "onset_of_direct_absorption_at_1_per_μm_eV": 4.39, "onset_above_band_gap_eV": 0.38, "onset_of_direct_absorption_at_10_per_μm_eV": 4.46, "direct_absorption_at_589_nm_per_μm": 0, "efficiency_of_an_ideal_solar_cell_0.5_μm_thick_by_direct_absorption_percent": 0.0}, "structure": {"cell": {"a": 10.194}, "sites": [["Rb", "8c", 0.25, 0.25, 0.25], ["Mg", "4a", 0, 0, 0], ["Ge", "4b", 0.5, 0.5, 0.5], ["Cl", "24e", 0.2434, 0, 0]], "relaxed_in": "r²SCAN+rVV10", "starting_structure": "a calculated one from the Alexandria database"}, "ground_state": {"method": "r²SCAN+rVV10", "program": "dft", "energy_above_hull_meV_per_atom": 41, "magnetic_order": "none"}, "notes_on_the_results": {"notes": ["Every transition is moved up by 0.57 eV, which makes the least direct gap 4.39 eV, as in HSE06. The band gap in HSE06 is 4.00 eV, and without phonons nothing is absorbed between the two.", "The transition across r²SCAN+rVV10's least direct gap, at L, is allowed: its Kane energy 2|p|²/m is 2.39 eV, as a mean over polarisations.", "Up to 11 eV, the mean ε₂, smoothed by 0.1 eV, has peaks of 2.6 at 4.8 eV, 4.4 at 5.6 eV, 3.9 at 7.3 eV and 5.0 at 9.8 eV."]}, "run_times": {"this_property": ["HSE06 single point with band energies (10 atoms, 3×3×3 k-mesh, bands at 3 k-points): 6 s on 16 vCPUs (AMD EPYC).", "r²SCAN+rVV10 single point with independent-particle optics (10 atoms, 4×4×4 k-mesh, 90 bands, k·p interpolation between the k-points): 47 s on 4 vCPUs (Intel Xeon).", "r²SCAN+rVV10 single point with independent-particle optics (10 atoms, 4×4×4 k-mesh, 1 k-point for the optics, 24 empty bands): 10 s on 4 vCPUs (Intel Xeon).", "Together these used 5.4 vCPU-minutes."]}}